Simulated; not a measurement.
{"series": "added X (3.9 per nm², or 1/4 for each (1×1) cell of the unreconstructed face), on bare Ir(111)", "what_changes": "the halogen X", "about": "These values are gathered from the members' own records, and the series may have further members that aren't given here. A pair of members is compared in the methods that have both. The methods disagree on it if two put it in opposite orders, each by more than any stated margin, and it's otherwise too close to tell if one is within that margin. Signs are counted likewise. A percentage is null where the mean size is within the margin. Agreement between methods doesn't show that they're right.", "quantities": [{"quantity": "the mean energy of 1/2 X₂(g) → X(surface), in eV", "methods_and_checks": ["r²SCAN+rVV10, on the lowest structures that a search on learned potentials and DFT's relaxations found. A mean or a change counts from the starting surface. RPBE and rev-vdW-DF2 are single points on the r²SCAN+rVV10 structures and lattice, and of those only rev-vdW-DF2 has dispersion. The cell keeps the untreated lattice, so a modified layer can be strained. Energies have no zero-point, thermal or spin–orbit terms, and none is a barrier. Against measurements, r²SCAN+rVV10 overbound atoms on metals by a mean 12% of their bonds (28% for halogens), where RPBE erred by 5%, and its shifts of levels were off by 38%. Both missed our marks."], "members": [{"member": "F", "note": "The added atoms lie on the surface, and break none of its back bonds.", "r²SCAN+rVV10": -2.65, "RPBE": -2.14, "rev-vdW-DF2": -2.44}, {"member": "Cl", "note": "The added atoms lie on the surface, and break none of its back bonds.", "r²SCAN+rVV10": -1.99, "RPBE": -1.17, "rev-vdW-DF2": -1.71}, {"member": "Br", "note": "The added atoms lie on the surface, and break none of its back bonds.", "r²SCAN+rVV10": -2.02, "RPBE": -1.16, "rev-vdW-DF2": -1.73}, {"member": "I", "note": "The added atoms lie on the surface, and break none of its back bonds.", "r²SCAN+rVV10": -2.17, "RPBE": -1.2, "rev-vdW-DF2": -1.87}], "agreement": {"margin": 0.03, "all methods": {"on_each_member's_sign": {"agree": 4, "disagree": 0}, "on_each_pair's_order": {"agree": 4, "disagree": 0, "too_close_to_tell": 2}}, "RPBE against r²SCAN+rVV10": {"on_each_member's_sign": {"agree": 4, "disagree": 0}, "on_each_pair's_order": {"agree": 4, "disagree": 0, "too_close_to_tell": 2}, "mean_difference": 0.79, "mean_absolute_difference_as_percent_of_the_mean_size": 35.8, "mean_absolute_difference_in_changes_between_members_as_percent_of_their_mean_size": 66.7}, "rev-vdW-DF2 against r²SCAN+rVV10": {"on_each_member's_sign": {"agree": 4, "disagree": 0}, "on_each_pair's_order": {"agree": 5, "disagree": 0, "too_close_to_tell": 1}, "mean_difference": 0.27, "mean_absolute_difference_as_percent_of_the_mean_size": 12.2, "mean_absolute_difference_in_changes_between_members_as_percent_of_their_mean_size": 13.1}}}, {"quantity": "the change of the work function, in eV", "methods_and_checks": ["r²SCAN+rVV10, on the lowest structures that a search on learned potentials and DFT's relaxations found. A mean or a change counts from the starting surface. RPBE and rev-vdW-DF2 are single points on the r²SCAN+rVV10 structures and lattice, and of those only rev-vdW-DF2 has dispersion. The cell keeps the untreated lattice, so a modified layer can be strained. Energies have no zero-point, thermal or spin–orbit terms, and none is a barrier. Against measurements, r²SCAN+rVV10 overbound atoms on metals by a mean 12% of their bonds (28% for halogens), where RPBE erred by 5%, and its shifts of levels were off by 38%. Both missed our marks."], "members": [{"member": "F", "r²SCAN+rVV10": 1.17, "RPBE": 1.09, "rev-vdW-DF2": 1.09}, {"member": "Cl", "r²SCAN+rVV10": -0.62, "RPBE": -0.59, "rev-vdW-DF2": -0.66}, {"member": "Br", "r²SCAN+rVV10": -0.97, "RPBE": -0.94, "rev-vdW-DF2": -1.03}, {"member": "I", "r²SCAN+rVV10": -1.46, "RPBE": -1.4, "rev-vdW-DF2": -1.5}], "agreement": {"margin": 0.03, "all methods": {"on_each_member's_sign": {"agree": 4, "disagree": 0}, "on_each_pair's_order": {"agree": 6, "disagree": 0}}, "RPBE against r²SCAN+rVV10": {"on_each_member's_sign": {"agree": 4, "disagree": 0}, "on_each_pair's_order": {"agree": 6, "disagree": 0}, "mean_difference": 0.01, "mean_absolute_difference_as_percent_of_the_mean_size": 4.7, "mean_absolute_difference_in_changes_between_members_as_percent_of_their_mean_size": 5.1}, "rev-vdW-DF2 against r²SCAN+rVV10": {"on_each_member's_sign": {"agree": 4, "disagree": 0}, "on_each_pair's_order": {"agree": 6, "disagree": 0}, "mean_difference": -0.055, "mean_absolute_difference_as_percent_of_the_mean_size": 5.2, "mean_absolute_difference_in_changes_between_members_as_percent_of_their_mean_size": 1.7}}}, {"quantity": "the energy to take off Ir(g), in eV", "methods_and_checks": ["r²SCAN+rVV10. Each value is one local removal from the lowest structure that a search found, with ligands from within 5 Å. What stays behind was only relaxed, so a value is an upper bound, and can jump by several eV between members with the atom that was within reach and how well its hole heals. All the methods share those structures, so their agreement doesn't make such a jump a trend in etching. None has been checked against a measurement. RPBE and rev-vdW-DF2 are single points on the r²SCAN+rVV10 structures and lattice, and of those only rev-vdW-DF2 has dispersion. The cell keeps the untreated lattice, so a modified layer can be strained. Energies have no zero-point, thermal or spin–orbit terms, and none is a barrier."], "members": [{"member": "Cl", "note": "Bonds cut: 9 Ir–Ir and 1 Ir–Cl.", "r²SCAN+rVV10": 8.32, "RPBE": 6.84, "rev-vdW-DF2": 8.29}, {"member": "Br", "note": "Bonds cut: 9 Ir–Ir and 1 Ir–Br.", "r²SCAN+rVV10": 8.48, "RPBE": 7.02, "rev-vdW-DF2": 8.46}, {"member": "I", "note": "Bonds cut: 9 Ir–Ir and 1 Ir–I.", "r²SCAN+rVV10": 8.7, "RPBE": 7.29, "rev-vdW-DF2": 8.7}], "agreement": {"margin": 0.03, "all methods": {"on_each_member's_sign": {"agree": 3, "disagree": 0}, "on_each_pair's_order": {"agree": 3, "disagree": 0}}, "RPBE against r²SCAN+rVV10": {"on_each_member's_sign": {"agree": 3, "disagree": 0}, "on_each_pair's_order": {"agree": 3, "disagree": 0}, "mean_difference": -1.45, "mean_absolute_difference_as_percent_of_the_mean_size": 17.1, "mean_absolute_difference_in_changes_between_members_as_percent_of_their_mean_size": 18.4}, "rev-vdW-DF2 against r²SCAN+rVV10": {"on_each_member's_sign": {"agree": 3, "disagree": 0}, "on_each_pair's_order": {"agree": 3, "disagree": 0}, "mean_difference": -0.0167, "mean_absolute_difference_as_percent_of_the_mean_size": 0.2, "mean_absolute_difference_in_changes_between_members_as_percent_of_their_mean_size": 7.9}}}, {"quantity": "the energy to take off IrX₃(g), in eV", "methods_and_checks": ["r²SCAN+rVV10. Each value is one local removal from the lowest structure that a search found, with ligands from within 5 Å. What stays behind was only relaxed, so a value is an upper bound, and can jump by several eV between members with the atom that was within reach and how well its hole heals. All the methods share those structures, so their agreement doesn't make such a jump a trend in etching. None has been checked against a measurement. RPBE and rev-vdW-DF2 are single points on the r²SCAN+rVV10 structures and lattice, and of those only rev-vdW-DF2 has dispersion. The cell keeps the untreated lattice, so a modified layer can be strained. Energies have no zero-point, thermal or spin–orbit terms, and none is a barrier."], "members": [{"member": "Cl", "note": "Bonds cut: 9 Ir–Ir and 9 Ir–Cl. It had none of its 3 ligands, and took 3 from other atoms.", "r²SCAN+rVV10": 8.23, "RPBE": 5.16, "rev-vdW-DF2": 7.5}, {"member": "Br", "note": "Bonds cut: 9 Ir–Ir and 8 Ir–Br. It had 1 of its 3 ligands, and took 2 from other atoms.", "r²SCAN+rVV10": 9.01, "RPBE": 5.77, "rev-vdW-DF2": 8.2}, {"member": "I", "note": "Bonds cut: 9 Ir–Ir and 9 Ir–I. It had none of its 3 ligands, and took 3 from other atoms.", "r²SCAN+rVV10": 10.17, "RPBE": 6.55, "rev-vdW-DF2": 9.23}], "agreement": {"margin": 0.03, "all methods": {"on_each_member's_sign": {"agree": 3, "disagree": 0}, "on_each_pair's_order": {"agree": 3, "disagree": 0}}, "RPBE against r²SCAN+rVV10": {"on_each_member's_sign": {"agree": 3, "disagree": 0}, "on_each_pair's_order": {"agree": 3, "disagree": 0}, "mean_difference": -3.31, "mean_absolute_difference_as_percent_of_the_mean_size": 36.2, "mean_absolute_difference_in_changes_between_members_as_percent_of_their_mean_size": 28.4}, "rev-vdW-DF2 against r²SCAN+rVV10": {"on_each_member's_sign": {"agree": 3, "disagree": 0}, "on_each_pair's_order": {"agree": 3, "disagree": 0}, "mean_difference": -0.827, "mean_absolute_difference_as_percent_of_the_mean_size": 9.0, "mean_absolute_difference_in_changes_between_members_as_percent_of_their_mean_size": 10.8}}}]}